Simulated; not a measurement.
{"formula": "Pd3AgS", "space_group": "Pma2", "property": "electric field gradients and quadrupole couplings", "method": {"name": "r²SCAN", "program": "dft", "known_error": "In our tests on 74 crystals, 83 quadrupole couplings of various elements lay typically 10% from the measured ones, and within 25% four times in five, though small ones can be far off."}, "notes": ["The gradients are for atoms at rest. Vzz is the tensor's principal value of largest size. A coupling is the size of eQVzz/h, for the isotope's tabulated quadrupole moment Q (Stone, IAEA, INDC(NDS)-0833, 2021). A site's number counts its element's sites in the structure's order."], "caution": "Some of these results are doubtful; see the notes after them.", "structure": {"cell": {"a": 5.723, "b": 6.801, "c": 4.501}, "sites": [["Pd", "2a", 0, 0, 0], ["Pd", "2b", 0, 0.5, 0.1973], ["Pd", "2c", 0.25, 0.2112, 0.5086], ["Ag", "2c", 0.25, 0.7998, 0.5079], ["S", "2c", 0.25, 0.2706, 1.0027]], "relaxed_in": "r²SCAN", "starting_structure": "a calculated one from the Alexandria database"}, "values": {"sites": {"Pd1": {"Vzz_1e21_V_per_m2": null}, "Pd2": {"Vzz_1e21_V_per_m2": null}, "Pd3": {"Vzz_1e21_V_per_m2": null}, "Ag": {"Vzz_1e21_V_per_m2": 5.09, "asymmetry": 0.23}, "S": {"Vzz_1e21_V_per_m2": 1.08, "asymmetry": 0.07, "Vzz_axis": "at 50° to its shortest bond (to Pd)", "isotope": "33S", "quadrupole_coupling_size_MHz": 1.82, "highest_NQR_line_MHz": 0.91}}}, "ground_state": {"method": "r²SCAN", "program": "dft", "energy_above_hull_meV_per_atom": 65, "magnetic_order": "none"}, "notes_on_the_results": {"notes": ["In 10²¹ V/m², Vzz comes out as +3.17 (asymmetry 0.15) at Pd1, −3.58 (asymmetry 0.61) at Pd2 and +2.11 (asymmetry 0.66) at Pd3. That isn't given as a value, since it's what is left of large parts that cancel, on which our codes have disagreed.", "Among the atoms of S, Vzz lies along 2 different directions.", "By Löwdin's projections, S's p orbital along the axis of Vzz holds 1.46 electrons, and the two across it 1.49 each on average. These counts move charge from anions to cations, so they compare only between sites with like neighbours, and to about 0.03 electron. In our tests an imbalance of under 0.2 electron followed the gradient poorly.", "At Ag, a coarser mesh of k-points may change the gradient by up to a quarter, or by 0.04 × 10²¹ V/m² where it is small.", "The remaining notes are on the crystal's structure and ground state.", "The crystal lies 65 meV per atom above another structure of this formula, one built by analogy with a form of Pd₃AgSe, in space group Pa-3."]}, "run_times": {"this_property": ["r²SCAN single point with electric field gradients, 2 runs (10 atoms): 17 s (1,078 k-points) and 32 s (2,160 k-points) on 16 vCPUs (AMD EPYC).", "r²SCAN single point (10 atoms, 480 k-points): 1.9 min on 4 vCPUs (Intel Xeon).", "Together these used 21 vCPU-minutes."]}}